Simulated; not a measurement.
{"formula": "LaCuSn", "space_group": "P6_3/mmc", "property": "electric field gradients and quadrupole couplings", "method": {"name": "r²SCAN", "program": "dft", "known_error": "In our tests on 74 crystals, 83 quadrupole couplings of various elements lay typically 10% from the measured ones, and within 25% four times in five, though small ones can be far off."}, "notes": ["The gradients are for atoms at rest. Vzz is the tensor's principal value of largest size. A coupling is the size of eQVzz/h, for the isotope's tabulated quadrupole moment Q (Stone, IAEA, INDC(NDS)-0833, 2021).", "Spin–orbit coupling is left out, which can move the gradients at and beside Sn. In our tests it moved some heavy elements' by next to nothing, and Bi's in Bi₂Se₃ by over half."], "caution": "Some of these results are doubtful; see the notes after them.", "values": {"sites": {"La": {"Vzz_1e21_V_per_m2": -1.54, "asymmetry": 0.0, "isotope": "139La", "quadrupole_coupling_size_MHz": 7.69, "highest_NQR_line_MHz": 1.65}, "Cu": {"Vzz_1e21_V_per_m2": 6.79, "asymmetry": 0.0, "Vzz_axis": "along c", "isotope": "63Cu", "quadrupole_coupling_size_MHz": 36.1, "highest_NQR_line_MHz": 18.1}, "Sn": {"Vzz_1e21_V_per_m2": -3.04, "asymmetry": 0.0}}}, "structure": {"cell": {"a": 4.559, "c": 8.391}, "sites": [["La", "2a", 0, 0, 0], ["Cu", "2c", "1/3", "2/3", 0.25], ["Sn", "2d", "1/3", "2/3", 0.75]], "relaxed_in": "r²SCAN", "starting_structure": "a calculated one from the Materials Project"}, "ground_state": {"method": "r²SCAN", "program": "dft", "energy_above_hull_meV_per_atom": 0, "magnetic_order": "none"}, "notes_on_the_results": {"notes": ["By Löwdin's projections, Cu's d orbitals hold 9.75 electrons, and dxy + dx²−y² − (dxz + dyz)/2 − dz² is −0.05, with z along the axis of Vzz. These counts move charge from anions to cations, so they compare only between sites with like neighbours, and to about 0.03 electron. A positive imbalance makes Vzz more positive, but uneven p orbitals, which aren't counted, often outweigh it.", "At La and Sn, a coarser mesh of k-points may change the gradient by up to a quarter, or by 0.04 × 10²¹ V/m² where it is small.", "The remaining notes are on the crystal's structure and ground state.", "Learned potentials relaxed some other structures of this formula and put them higher, and DFT didn't calculate them, so one may still be lower."]}, "run_times": {"this_property": ["r²SCAN single point with electric field gradients (6 atoms, 3,240 k-points): 6 s on 16 vCPUs (AMD EPYC).", "r²SCAN single point with electric field gradients (6 atoms, 1,568 k-points): 16 s on 4 vCPUs (AMD EPYC).", "r²SCAN single point (6 atoms, 726 k-points): 20 s on 4 vCPUs (Intel Xeon).", "Together these used 4.0 vCPU-minutes."]}}